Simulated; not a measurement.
{"formula": "Co3Ga2Ge", "space_group": "Cmmm", "property": "dilute substitutional solute", "of": {"solute": "Sb"}, "method": {"name": "r²SCAN supercell, relaxed in a fixed cell and corrected for its strain", "program": "dft", "known_error": "In pure non-magnetic metals, plain r²SCAN missed 22 measured heats of solution by 0.13 eV on average and up to 0.5, 32 changes of volume by 0.6 Å³ and up to 3.8, with transition metals' the worst, and 18 bindings with a vacancy by 0.07 eV and up to 0.2, and all three heats at saturation were 0.3 to 0.7 eV too high; no compound was checked; no magnet was checked in this functional."}, "notes": ["One atom of Sb took the place of one of Ge or Ga or Co in a ferromagnetic supercell of 72 atoms that repeats every 10.3 Å, and the atoms were relaxed in the fixed cell. Each of four unlike sites was calculated.", "An element's sites are numbered in the order in which the structure lists them.", "The remaining notes are on the crystal's structure and ground state.", "r²SCAN puts the magnetic metals Cr, Fe and Co too low in energy beside many of their compounds, so one that has been made can seem unstable, most of all where that element is among its competing phases.", "r²SCAN can give a metal moments that are too large, or that the real one lacks, and can choose the wrong order."], "values": {"replaces": "Ge", "heat_of_solution_from_its_element_eV": 0.92, "chemical_potential_of_the_replaced_atom_for_that_heat_from_its_element_eV": -0.21, "heat_of_solution_at_saturation_eV": 1.11, "change_of_volume_Å3_per_solute_atom": 7.8}, "structure": {"cell": {"a": 4.045, "b": 12.151, "c": 2.857}, "sites": [["Co", "2a", 0, 0, 0], ["Co", "4i", 0, 0.3396, 0], ["Ga", "4j", 0, 0.1706, 0.5], ["Ge", "2c", 0.5, 0, 0.5]], "relaxed_in": "r²SCAN", "starting_structure": "a calculated one from the Alexandria database"}, "ground_state": {"method": "r²SCAN", "program": "dft", "energy_above_hull_meV_per_atom": 56, "magnetic_order": "ferromagnetic"}, "notes_on_the_results": {"notes": ["Its heat of solution on Ge is 0.92 eV, counted from rhombohedral Sb (space group R-3m). By these energies the host lies above a mixture of other phases, and so can't grow in equilibrium. The conditions that those would set stand in for its growth, and of them the one that favours the solute most is taken, with a chemical potential, counted from the element at 0 K, of −0.21 eV for Ge, in equilibrium with elemental Co and solid CoGe (structure by analogy). The heat would be 1.26 eV on Ga, 3.76 eV on Co1 and 4.11 eV on Co2, in the growth that favours each. So those differences needn't be site preferences. The Sb prefers the site of Ge to that of Ga by 0.34 eV where the host is grown poorest in Ge or Ga or Co. At saturation the heat on Ge is 1.11 eV, with chemical potentials, counted from the elements at 0 K, of −0.19 eV for Sb and −0.21 eV for Ge, in equilibrium with elemental Co, solid CoGe (structure by analogy) and solid CoSb₃ from the Materials Project. That heat depends on how stable solid CoGe really is, for which only a predicted structure was used. The higher the heat at saturation, the less dissolves. The host lies 56 meV per atom above its competing phases of other formulas, and is taken as level with them for the chemical potentials, which is a convention: setting them by the host and some of those phases could move a heat by many times that much.", "With the Sb on Ge, relaxing moves the nearest atoms: 8 Co by 0.07 Å outwards; 2 Ge by 0.05 Å outwards; 4 Ga by 0.03 Å outwards. The Sb stays on the site, and as nearest neighbours has 8 Co at 2.49 to 2.54 Å, 2 Ge at 2.91 Å and 4 Ga at 2.93 Å. By the cell's stress and the host's bulk modulus, each atom of Sb would swell the crystal by 7.8 Å³, or 66% of a mean atom's volume. For the fixed cell's strain, 0.03 eV has been taken off its energy there. For a large misfit, larger cells changed the heats by up to 0.2 eV in our three tests, and may change them by more. The Sb has next to no moment. It changes the crystal's net moment by +0.39 μB.", "On Ga the Sb would change the volume by +8.9 Å³, and has 8 Co at 2.52 Å, 4 Ga at 2.88 to 2.93 Å and 2 Ge at 2.97 Å. On Co1 it would change the volume by +22.1 Å³, and has 6 Co at 2.72 to 2.80 Å, 4 Ga at 2.73 Å and 4 Ge at 2.76 Å. On Co2 it would change the volume by +21.4 Å³, and has 6 Ga at 2.70 Å, 2 Ge at 2.75 Å and 6 Co at 2.77 to 2.85 Å.", "No site between the atoms was calculated. Each cell was relaxed again after the Sb had been pushed 0.3 Å off its place, so that no symmetry could hold it. That gained no more than 0.02 eV. A lower form may still have been missed. Zero-point motion and the entropy of vibrations are left out."]}, "run_times": {"this_property": ["Choice of a supercell: 3 s on 16 vCPUs (Intel Xeon).", "r²SCAN single point, 7 runs (spin-polarised): from 13 s (6 atoms, 2,304 k-points) to 10 min (72 atoms, 192 k-points) on 16 vCPUs (AMD EPYC), summing to 28 min.", "r²SCAN relaxation in a fixed cell, 12 runs (72 atoms, 3×3×3 k-mesh, spin-polarised): from 82 s to 8.7 min (both of those: 5 steps) on 16 vCPUs, summing to 47 min.", "Together these used 20 vCPU-hours.", "Its runs, timed or not, include those on the perfect crystal, but not any shared ones behind its elements' energies and its competing phases."]}}